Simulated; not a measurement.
{"conductor": "Al3Sc (L12)", "space_group": "Pm-3m (221)", "shape": "a free-standing wire along [111]", "atoms_in_the_bare_cut's_repeat": "Al113Sc38", "nominal_diameter_nm_at_r²SCAN's_lattice": 2.15, "series": ["The wires of Al3Sc (L12) along [111]"], "about": "The ballistic conductance counts the channels that are open along the current, with the atoms at rest. It's the most that this perfect periodic structure could pass, with ideal contacts, and isn't a resistivity: a real line conducts far less once it's longer than a mean free path, and roughness can scatter its surface's states most.", "method": "Plane-wave PAW DFT in VASP, in r²SCAN, PBEsol and RPBE, at 450 eV, with the datasets Al and Sc_sv, about 11 Å of vacuum and no dipole correction. The structure is r²SCAN's, and in PBEsol and RPBE it's scaled evenly to that method's own bulk volume, without being relaxed again. The self-consistent run, which gives the work function, has a Gaussian smearing of 0.06 eV, and k-points that span 60 Å or more. In its fixed potential we took the bands and their slopes at 27 k-points in r²SCAN, on a mesh that is 3 times as fine near the Fermi level. Our own script then continued each level linearly across its cell of that mesh, found the chemical potential at 300 K, and averaged the number of open channels over the electrons' energies. The bulk's values are calculated likewise, along the same direction. The nominal diameter and cross-section are those of a cylinder that holds the conductor's atoms at the bulk's mean volume for an atom. The excess energy is at 0 K, over as much of the bulk crystal as its atoms make, with the rest as Sc metal. That is a lower bound, as the conductor may form a richer compound before it can stand beside that element. 1 fΩ m² is 10⁻¹⁵ Ω m², and one quantum is 77.5 µS.", "structure_found_by": "Of the round cuts of about this diameter through the crystal, we took the one that breaks the fewest bonds for its girth and keeps near the formula, by a count of bonds and not by DFT. It keeps r²SCAN's bulk lattice along its axis, in the shortest repeat. PBEsol relaxed all its atoms, both as cut and from a shaken start with no symmetry. The shaken one ended no lower, to within 33 meV, so r²SCAN then relaxed the other. Longer repeats and other packings weren't searched, so it needn't be the lowest form, and a real wire might reconstruct or break up. r²SCAN's relaxation has 0.1 eV of smearing, and k-points that span 40 Å or more. With those it also tried a start with parallel moments and one with mixed signs. No moment of 0.1 μB stayed that lowers the cell by 3 meV, so the final runs start with no spin.", "tests": "Our sums gave free electrons' exact conductance within 1% in one, two and three dimensions, but they can miscount at a node or a small gap, usually upwards, unless the mesh there is very fine. Several metals' bulk conductances are within about 1% of those that a second code, our DFT code, gave by another method, and CoSi's and CuAl2's within 3%. A finer mesh moved most tested bulks' by at most about 1%. In six wires, of Cu, Ru, Mo, NiAl, CoSi and NbAs, a cutoff of 600 eV, 5 Å more vacuum or denser k-points in the self-consistent run moved r²SCAN's conductance by at most 1.3%, its excess energy by 0.2% and its work function by 0.09 eV (2%). Two other settings matter more. ", "lab_check": "The conductance hasn't been checked against measurements. The work functions missed our check, on 24 clean faces of ten elements, in films of 1.5 nm or more, against Derry, Kern and Worth's recommended values (as arXiv:1902.07811 quotes them). On average r²SCAN's were 0.28 eV (5.9%) off, PBEsol's 0.20 eV (4.2%) and RPBE's 0.41 eV (8.7%), mostly too low, where our mark was 5%. Their changes between faces were 38 to 43% off, against a mark of 35%, though about 89% had the right sign.", "results": {"r²SCAN": {"ballistic_conductance_along": {"[111]": {"in_quanta_of_2e2_over_h": 8.97, "per_area_of_the_cross_section_per_fOhm_m2": 0.191, "the_bulk's_per_fOhm_m2": 0.546, "over_the_bulk's": 0.35, "quanta_with_the_chemical_potential_shifted_by_eV": {"-0.2": 9.15, "-0.1": 7.36, "+0.1": 8.41, "+0.2": 8.12}, "conductivity_over_the_bulk's_if_all_states_had_one_lifetime": 0.0918}}, "density_of_states_at_the_chemical_potential_per_eV_and_atom_of_the_conductor": 0.428, "the_bulk's_density_of_states": 0.291, "work_function_eV": 3.81, "excess_energy_eV_per_atom": 0.323, "excess_energy_per_nominal_surface_J_m2": 1.63}, "PBEsol": {"lengths_scaled_by": 0.9967, "ballistic_conductance_along": {"[111]": {"in_quanta_of_2e2_over_h": 8.88, "per_area_of_the_cross_section_per_fOhm_m2": 0.19, "the_bulk's_per_fOhm_m2": 0.55, "over_the_bulk's": 0.346, "quanta_with_the_chemical_potential_shifted_by_eV": {"-0.2": 8.83, "-0.1": 7.68, "+0.1": 8.76, "+0.2": 8.5}, "conductivity_over_the_bulk's_if_all_states_had_one_lifetime": 0.0872}}, "density_of_states_at_the_chemical_potential_per_eV_and_atom_of_the_conductor": 0.457, "the_bulk's_density_of_states": 0.31, "work_function_eV": 3.8, "excess_energy_eV_per_atom": 0.332, "excess_energy_per_nominal_surface_J_m2": 1.69}, "RPBE": {"lengths_scaled_by": 1.0122, "ballistic_conductance_along": {"[111]": {"in_quanta_of_2e2_over_h": 9.21, "per_area_of_the_cross_section_per_fOhm_m2": 0.191, "the_bulk's_per_fOhm_m2": 0.535, "over_the_bulk's": 0.358, "quanta_with_the_chemical_potential_shifted_by_eV": {"-0.2": 8.92, "-0.1": 7.88, "+0.1": 8.74, "+0.2": 7.8}, "conductivity_over_the_bulk's_if_all_states_had_one_lifetime": 0.088}}, "density_of_states_at_the_chemical_potential_per_eV_and_atom_of_the_conductor": 0.488, "the_bulk's_density_of_states": 0.328, "work_function_eV": 3.68, "excess_energy_eV_per_atom": 0.278, "excess_energy_per_nominal_surface_J_m2": 1.37}}, "agreement_on_the_conductance_per_area": {"[111]": {"range_across_methods_as_percent_of_their_mean": 1, "it_is": "below the bulk's in every method"}}, "inside_the_wire": {"about": "In r²SCAN. The shares of the conductance along [111] weigh each state by its projections on the atoms' spheres, which favour d orbitals.", "a_bond_joins_atoms_of_the_ideal_cut_within_A": 3.47, "percent_of_the_bulk's_bonds_lost": 13, "mean_change_in_a_bond's_length_percent": -0.2, "widest_distance_across_between_nuclei_A": 20.7, "percent_of_atoms_that_lost_a_bond": 44, "percent_of_the_conductance_on_those": 50}, "structure_in_r²SCAN": {"repeat_A": [[7.0782, 0.0, 0.0]], "currents'_directions": {"[111]": [1.0, 0.0, 0.0]}, "atoms_A": [["Al", 2.359, 7.95, 13.77], ["Sc", 4.718, 8.781, 12.33], ["Al", 4.727, 8.789, 15.205], ["Al", -0.01, 7.111, 12.335], ["Sc", 0.001, 7.119, 15.21], ["Al", 4.728, 6.288, 13.76], ["Al", -0.009, 9.612, 13.779], ["Sc", 2.359, 10.449, 15.213], ["Sc", 2.359, 5.451, 12.327], ["Al", 2.352, 10.439, 12.329], ["Al", 2.366, 5.461, 15.21], ["Al", 2.366, 7.947, 16.646], ["Al", 2.352, 7.953, 10.894], ["Al", -0.002, 9.619, 16.651], ["Al", 4.719, 6.28, 10.888], ["Al", 4.719, 11.28, 13.775], ["Al", 4.728, 6.284, 16.656], ["Al", -0.01, 9.616, 10.884], ["Al", -0.002, 4.62, 13.765], ["Sc", 4.73, 8.781, 18.097], ["Sc", 4.73, 3.787, 15.214], ["Sc", -0.012, 7.118, 9.443], ["Al", -0.015, 12.102, 15.207], ["Al", 4.732, 3.798, 12.333], ["Al", 4.732, 11.27, 16.647], ["Al", -0.015, 4.63, 10.893], ["Al", -0.001, 7.109, 18.088], ["Al", 4.72, 8.791, 9.452], ["Al", 4.72, 11.269, 10.882], ["Al", -0.001, 4.631, 16.657], ["Sc", -0.012, 12.113, 12.327], ["Sc", 2.349, 10.44, 9.457], ["Sc", 2.369, 5.46, 18.083], ["Al", 2.362, 10.435, 18.075], ["Al", 2.356, 5.465, 9.465], ["Al", 2.356, 12.921, 13.769], ["Al", 2.362, 2.979, 13.771], ["Al", 2.359, 12.94, 16.651], ["Al", 2.377, 7.929, 19.544], ["Al", 2.377, 2.96, 16.675], ["Al", 2.342, 7.971, 7.996], ["Al", 2.359, 2.96, 10.889], ["Al", 2.342, 12.94, 10.865], ["Al", -0.011, 9.643, 19.582], ["Al", 4.729, 6.257, 7.957], ["Sc", 0.005, 12.123, 18.098], ["Sc", 0.005, 2.115, 12.321], ["Sc", 4.713, 3.777, 9.441], ["Al", 4.729, 13.831, 12.33], ["Al", -0.011, 2.07, 15.21], ["Al", 4.731, 6.268, 19.556], ["Al", -0.011, 9.632, 7.984], ["Sc", 4.713, 13.785, 15.219], ["Al", -0.011, 12.12, 9.42], ["Al", 4.731, 3.78, 18.12], ["Al", 4.748, 11.272, 19.547], ["Al", -0.03, 4.629, 7.992], ["Al", 0.002, 4.599, 19.573], ["Al", 4.717, 11.3, 7.967], ["Al", 4.748, 1.286, 13.782], ["Al", -0.03, 14.614, 13.758], ["Al", -0.02, 2.11, 9.447], ["Al", -0.02, 14.614, 16.666], ["Al", 4.738, 1.286, 10.874], ["Sc", 0.026, 7.139, 20.924], ["Sc", 4.695, 13.74, 9.49], ["Sc", 4.695, 8.761, 6.616], ["Al", 4.738, 13.79, 18.093], ["Al", 4.737, 8.775, 21.007], ["Al", -0.018, 7.125, 6.532], ["Al", 4.737, 1.27, 16.674], ["Sc", 0.026, 2.16, 18.049], ["Al", -0.018, 14.63, 10.865], ["Sc", 2.363, 10.403, 20.905], ["Sc", 2.355, 15.356, 12.326], ["Sc", 2.355, 5.497, 6.634], ["Al", 2.399, 0.513, 12.36], ["Al", 2.399, 12.889, 19.506], ["Al", 2.319, 3.011, 8.034], ["Sc", 2.363, 0.544, 15.213], ["Al", 2.319, 15.387, 15.179], ["Al", 2.338, 5.417, 20.971], ["Al", 2.381, 10.483, 6.569], ["Al", 2.381, 12.919, 7.975], ["Al", 2.338, 2.98, 19.564], ["Sc", 4.668, 3.756, 21.034], ["Sc", 0.051, 12.144, 6.506], ["Al", 0.045, 12.134, 21.077], ["Al", 4.673, 3.766, 6.462], ["Al", 4.673, 16.37, 13.739], ["Al", 0.045, -0.47, 13.8], ["Sc", 2.359, 15.406, 18.074], ["Sc", 2.359, 0.494, 9.465], ["Al", 2.374, 15.505, 9.41], ["Al", 2.346, 7.951, 22.492], ["Al", 2.374, 7.949, 5.047], ["Al", 2.346, 0.395, 18.13], ["Al", 0.046, 14.774, 19.691], ["Al", 4.672, 16.49, 16.719], ["Al", 0.045, 9.634, 22.591], ["Al", 4.674, 16.431, 10.818], ["Al", 4.674, 6.266, 4.949], ["Al", 0.046, -0.59, 10.821], ["Al", 4.673, 1.126, 7.849], ["Al", 4.79, 6.246, 22.491], ["Al", -0.069, 14.651, 7.933], ["Al", 4.79, 1.249, 19.606], ["Al", -0.069, 9.654, 5.048], ["Al", 0.045, -0.531, 16.722], ["Sc", 4.778, 13.719, 20.989], ["Sc", -0.059, 2.181, 6.551], ["Sc", -0.059, 17.086, 15.156], ["Sc", 4.777, -1.186, 12.383], ["Al", -0.105, 17.158, 12.254], ["Al", 4.822, -1.258, 15.286], ["Al", 4.822, 11.241, 22.502], ["Al", -0.105, 4.659, 5.038], ["Al", 4.713, 13.774, 6.517], ["Al", 0.007, 2.126, 21.022], ["Al", 0.008, 4.581, 22.44], ["Al", 4.713, 11.319, 5.1], ["Al", 2.424, 12.873, 22.318], ["Al", 2.294, 17.815, 13.759], ["Al", 2.166, 2.963, 22.407], ["Al", 2.424, -1.915, 13.78], ["Al", 2.294, 3.027, 5.221], ["Al", 2.554, 12.936, 5.133], ["Sc", 4.734, 8.695, 23.892], ["Sc", 4.734, -1.189, 18.186], ["Sc", -0.015, 7.205, 3.647], ["Al", -0.097, 17.011, 17.986], ["Al", 0.032, 7.045, 23.881], ["Al", 4.688, 8.854, 3.659], ["Al", 4.816, -1.111, 9.554], ["Al", 4.816, 16.132, 19.509], ["Al", 4.688, 16.254, 7.931], ["Al", -0.097, -0.232, 8.03], ["Sc", -0.015, 17.089, 9.354], ["Al", 0.032, -0.354, 19.609], ["Al", 2.5, 10.419, 23.815], ["Al", 2.218, 5.48, 3.725], ["Al", 2.317, 0.695, 6.596], ["Al", 2.402, -1.891, 11.073], ["Sc", 2.41, 5.447, 23.794], ["Sc", 2.312, 15.38, 6.59], ["Sc", 2.41, 0.52, 20.949], ["Sc", 2.312, 10.453, 3.746], ["Al", 2.402, 15.206, 20.944], ["Al", 2.317, 17.791, 16.466], ["Al", 2.218, 17.884, 10.886], ["Al", 2.5, -1.984, 16.654]]}, "run_times": ["r²SCAN relaxation of a bulk crystal, in VASP, 3 runs (2 to 4 atoms): 21 to 117 s each on 16 vCPUs (AMD EPYC).", "r²SCAN bands of a bulk crystal, in VASP (4 atoms): 249 s on 32 vCPUs (Intel Xeon).", "PBEsol relaxation of a bulk crystal, in VASP, 4 runs (2 to 4 atoms): 11 to 30 s each on 16 vCPUs (AMD EPYC).", "PBEsol bands of a bulk crystal, in VASP (4 atoms): 132 s on 32 vCPUs (AMD EPYC).", "RPBE relaxation of a bulk crystal, in VASP, 4 runs (2 to 4 atoms): 11 to 34 s each on 16 vCPUs (AMD EPYC, Intel Xeon).", "RPBE bands of a bulk crystal, in VASP (4 atoms): 50 s on 32 vCPUs (AMD EPYC).", "relaxation in VASP, with no result as it passed its time limit: 43,204 s on 32 vCPUs (AMD EPYC).", "PBEsol relaxation of a wire, in VASP, 2 runs (151 atoms): 20,003 to 34,035 s each on 32 vCPUs (AMD EPYC, Intel Xeon).", "r²SCAN relaxation of a wire, in VASP, which ended unfinished (151 atoms): 15,090 s on 32 vCPUs (AMD EPYC).", "r²SCAN relaxation of a wire, in VASP (151 atoms): 6,786 s on 32 vCPUs (AMD EPYC).", "r²SCAN single point of a wire, in VASP, 2 runs (151 atoms): 15,466 to 16,101 s each on 32 vCPUs (AMD EPYC, Intel Xeon).", "r²SCAN bands of a wire, in VASP (151 atoms): 46,131 s on 32 vCPUs (AMD EPYC).", "r²SCAN single point of a bulk crystal, in VASP, 2 runs (2 to 4 atoms): 49 to 105 s each on 16 vCPUs (AMD EPYC, Intel Xeon).", "PBEsol bands of a wire, in VASP (151 atoms): 55,709 s on 32 vCPUs (Intel Xeon).", "PBEsol single point of a bulk crystal, in VASP, 2 runs (2 to 4 atoms): 17 to 43 s each on 16 vCPUs (AMD EPYC, Intel Xeon).", "RPBE bands of a wire, in VASP (151 atoms): 59,352 s on 32 vCPUs (Intel Xeon).", "RPBE single point of a bulk crystal, in VASP, 2 runs (2 to 4 atoms): 18 to 52 s each on 16 vCPUs (AMD EPYC)."]}